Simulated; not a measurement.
{"formula": "Np2N2Se", "space_group": "P-3m1", "property": "magnetic ordering temperature, exchange couplings and magnons", "method": {"name": "r²SCAN linear response, with a classical Monte Carlo", "program": "The DFT code and UppASD 6.0.2", "known_error": "Our tests had too few crystals with such spins to give its error."}, "notes": ["The spins are turned slightly, with all the electrons free to relax, and the energy is mapped on E = −Σ J e·e over pairs of unit vectors, so a positive J favours parallel spins.", "The response is on a k-mesh of 375 points, with 62 empty bands and a smearing of 0.05 eV.", "The Curie–Weiss temperature is much rougher than an ordering temperature, and can have the wrong sign where couplings compete.", "With the same couplings, quantum spins S would have mean-field and Curie–Weiss temperatures (S + 1)/S times as large as these classical ones.", "The remaining notes are on the crystal's structure and ground state.", "A partly filled 5f shell has several states in r²SCAN, and a calculation can end in one that is up to 0.1 eV per atom above the lowest, with another gap and another ranking of the magnetic orders.", "The ground state's moments on neptunium are the spins alone, without the orbital moments that spin–orbit coupling brings. The real moments on neptunium, and their order, may be quite different, or they may vanish.", "r²SCAN puts the filled 5f levels of neptunium too high and the empty ones too low, so the real gap may be much wider than r²SCAN's.", "With spin–orbit coupling a gap in r²SCAN is usually too narrow, so it needn't be nearer the real one than the gap without.", "r²SCAN can choose the wrong magnetic order, or give one to a crystal that really has none."], "caution": "The crystal's structure or ground state is in some doubt; see the notes after the results.", "structure": {"cell": {"a": 3.826, "c": 7.026}, "sites": [["Np", "2d", "1/3", "2/3", 0.2955], ["N", "2d", "1/3", "2/3", 0.6274], ["Se", "1a", 0, 0, 0]], "relaxed_in": "r²SCAN", "starting_structure": "a calculated one, made by putting other elements into a structure from the Materials Project or the Crystallography Open Database and relaxing it with the learned potential PET-OMat"}, "values": {"neel_temperature_K": null}, "ground_state": {"method": "r²SCAN", "program": "dft", "energy_above_hull_meV_per_atom": 0, "magnetic_order": "antiferromagnetic"}, "notes_on_the_results": {"notes": ["Because of the f moments of Np, none of the figures below is given as a value.", "In this calculation it is an insulator. Its spins are Np 2.90 μB, with what they induce around them. The moment on N (0.13 μB) counts as induced, and not as a spin. Spin–orbit coupling is left out, and the functional describes the f moments of Np badly, so what follows may be far from the truth.", "The chief couplings in meV, each with the first atom's number of such neighbours and how their spins lie: Np–Np −1.4 (3 at 3.63 Å, opposed), +12.4 (6 at 3.83 Å, parallel), −3.5 (3 at 4.70 Å, opposed), −2.6 (3 at 6.06 Å, opposed), −0.47 (6 at 6.51 Å, opposed).", "All of one atom's couplings add up to: Np +103 meV. In such a sum each counts as positive where it favours this order. The model fades them out between 7 and 14 Å, and each sum is of the faded ones, though the chief couplings are given whole. In the model, parallel spins lie 25 meV per spin above this order, with the structure held.", "In the model this order is stable against every small turn, so no spiral, canting or other order lies lower.", "In a classical Monte Carlo (UppASD) it orders at 311 K, against 398 K in mean field. The Curie–Weiss temperature is +204 K for these classical spins.", "Magnons, by UppASD's linear spin-wave theory without anisotropy: their band is 97 meV wide, and long waves travel at 15 km/s in the fastest direction and 9.4 in the slowest.", "The remaining notes are on the crystal's structure and ground state.", "Against the structure on which the magnetic orders were first compared, the lowest one's relaxation strains the crystal by up to 2.1%."]}, "run_times": {"this_property": ["r²SCAN single point (5 atoms, 196 k-points, spin-polarised, light settings): 33 s on 4 vCPUs (Intel Xeon).", "r²SCAN single point with exchange couplings (5 atoms, 375 k-points, spin-polarised): 10 min on 16 vCPUs (Intel Xeon).", "UppASD, classical Heisenberg Monte Carlo temperature scan with the model's ground state and spin waves (2 spins and 263 couplings per cell, supercells of some thousands of spins): 24 s on 16 vCPUs (AMD EPYC).", "Together these used 2.9 vCPU-hours."]}}